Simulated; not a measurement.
{"formula": "MgCdZn2Se4", "space_group": "I-42m", "property": "quasiparticle band gap", "method": {"name": "G₀W₀ from r²SCAN, without phonons or spin–orbit coupling, but for the values that name the coupling", "program": "dft", "known_error": "In our tests on 44 semiconductors without heavy atoms, none an oxide, G₀W₀ from r²SCAN missed the measured band gap by 0.15 eV on average, and was more often too wide."}, "notes": ["For the gap with spin–orbit coupling, each band edge is moved as the coupling moves it in r²SCAN.", "The DFT code gives the quasiparticle levels, and our own scripts extrapolate them in plane waves and k-points and interpolate them onto a denser mesh of k-points."], "values": {"band_gap_eV": 2.82, "gap_type": "direct", "valence_top_at": "Γ", "conduction_bottom_at": "Γ", "least_direct_gap_eV": 2.82, "numerical_error_eV": 0.06, "quasiparticle_weight_at_valence_top": 0.78, "quasiparticle_weight_at_conduction_bottom": 0.81, "gap_between_the_same_states_in_r²SCAN_eV": 1.96, "gap_between_the_same_states_with_bare_exchange_eV": 8.1, "band_gap_with_spin_orbit_eV": 2.7, "least_direct_gap_with_spin_orbit_eV": 2.7}, "structure": {"cell": {"a": 5.795, "c": 11.774}, "sites": [["Mg", "2a", 0, 0, 0], ["Cd", "2b", 0, 0, 0.5], ["Zn", "4d", 0, 0.5, 0.25], ["Se", "8i", 0.2438, 0.2438, 0.1343]], "relaxed_in": "r²SCAN+rVV10", "starting_structure": "a calculated one from the Alexandria database"}, "ground_state": {"method": "r²SCAN+rVV10", "program": "dft", "energy_above_hull_meV_per_atom": 22, "band_gap_eV": 1.91, "magnetic_order": "none"}, "notes_on_the_results": {"notes": ["G₀W₀ starts from r²SCAN without rVV10, whose gap on this structure is 1.96 eV.", "On 75 k-points, with the screening and the empty bands cut off at 100 eV, G₀W₀'s gap is an unconverged 2.76 eV. Extrapolating the mesh, from 27 and 75 points, changes that by +0.02 eV. Extrapolating the basis, by runs with harder PAW files and cutoffs of up to 260 eV on a coarser mesh, and by a remainder that is fitted to higher cutoffs in small cells, changes it by +0.05 eV. The numerical error is about ±0.06 eV, mostly from the basis."]}, "run_times": {"this_property": ["G₀W₀@r²SCAN quasiparticle energies with their ground state, 5 runs (8 atoms): from 10 s (4 k-points, 508 bands, 100 eV screening cutoff) to 68 s (4 k-points, 1,949 bands, 260 eV screening cutoff) on 4 vCPUs (AMD EPYC), summing to 2.4 min.", "G₀W₀@r²SCAN quasiparticle energies with their ground state (8 atoms, 75 k-points, 508 bands, 100 eV screening cutoff): 18 s on 16 vCPUs (AMD EPYC).", "r²SCAN+rVV10 single point with band energies (8 atoms, 75 k-points, bands at 15 k-points): 10 s on 4 vCPUs (AMD EPYC).", "r²SCAN single point, 2 runs (8 atoms): 9 s (75 k-points) and 13 s (200 k-points) on 4 vCPUs (AMD EPYC).", "r²SCAN single point with band energies, 2 runs (8 atoms, 75 k-points): 9 s (bands at 3 k-points) and 21 s (bands at 49 k-points) on 4 vCPUs (AMD EPYC).", "r²SCAN+SOC single point with band energies (8 atoms, 75 k-points, with a search for the band edges over many further k-points): 14 s on 16 vCPUs (AMD EPYC).", "Together these used 22 vCPU-minutes."]}}